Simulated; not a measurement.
{"formula": "La2Rh2Ge3", "space_group": "Cmcm", "property": "band gap", "method": {"name": "HSE06, without phonons or spin–orbit coupling", "program": "dft", "known_error": "In our tests HSE06 closed several narrow gaps, of up to 0.3 eV, and an optical one of 0.75 eV. A zero can also be false where the real crystal has a lower symmetry."}, "values": {"band_gap_eV": 0.0}, "structure": {"cell": {"a": 4.339, "b": 18.621, "c": 7.121}, "sites": [["La", "4c", 0, 0.0568, 0.25], ["La", "4c", 0, 0.8384, 0.25], ["Rh", "8f", 0, 0.3052, 0.5488], ["Ge", "4c", 0, 0.2215, 0.25], ["Ge", "8f", 0, 0.4371, 0.0688]], "relaxed_in": "r²SCAN", "starting_structure": "a calculated one from the Alexandria database"}, "ground_state": {"method": "r²SCAN", "program": "dft", "energy_above_hull_meV_per_atom": 108, "band_gap_eV": 0.0, "magnetic_order": "none"}, "run_times": {"this_property": ["HSE06 single point with band energies (14 atoms, 48 k-points, bands at 10 k-points): 72 s on 16 vCPUs (Intel Xeon)."]}}